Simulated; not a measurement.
{"formula": "Pd3AuSn", "space_group": "C2/c", "property": "relaxed structure and formation energy", "method": {"name": "r²SCAN", "program": "dft", "known_error": "On alloys and other crystals with few anions or none in our tests, it missed measured formation enthalpies by 0.05 eV per atom and volumes by 1.5% on average. Its competing phases and elements may have used any of our builds. Put on one zero, their energies agreed within 0.13 meV per atom in nine of ten, but about one magnetic run in fifty ended in another state."}, "notes": ["A learned potential took the relaxation's first steps, and DFT finished it. No distortion of lower symmetry was looked for, except any that an order of spins or orbitals brings, so the crystal may be unstable against one.", "The values with spin–orbit coupling rest on a further run, with no atom moved. All the others leave it out.", "The hull is built from a list of measured and predicted phases of these elements, in the same method. Most of those were relaxed by a learned potential and then loosely by DFT, which in a few left the potential's cell as it was.", "In our tests the cohesive energies of 22 transition metals missed by 0.4 eV per atom on average, and a compound carries its elements' errors in proportion.", "The states at the Fermi level are averaged over about 0.1 eV.", "A label such as Pd1 counts that element's sites, in the structure's order.", "The formation energy is relative to fcc Pd (ferromagnetic in r²SCAN, unlike the real metal; the moments lower that metal by about 10 meV per Pd atom), fcc Au and grey Sn.", "Our list of phases has no other structure of this formula, so none was compared.", "r²SCAN puts grey tin, the reference for Sn, about 0.1 eV per atom too far below white tin, the metal (against the real difference in Mehl et al., arXiv:2010.07168). So a metal's formation energy can be about 0.1 eV too high for each Sn atom, as our fit to measured intermetallics also finds, with a wide scatter. That changes its energy above the hull only where elemental Sn is a competing phase."], "structure": {"cell": {"a": 4.759, "b": 14.889, "c": 4.774, "beta": 104.02}, "sites": [["Pd", "4e", 0, 0.0514, 0.25], ["Pd", "4e", 0, 0.2499, 0.25], ["Pd", "4e", 0, 0.448, 0.25], ["Au", "4e", 0, 0.853, 0.25], ["Sn", "4e", 0, 0.6434, 0.25]], "relaxed_in": "r²SCAN", "before_relaxation": {"source": "a calculated one from the Alexandria database", "space_group": "C2/c", "cell": {"a": 4.811, "b": 15.064, "c": 4.801, "beta": 103.74}, "sites": [["Pd", "4e", 0, 0.0509, 0.25], ["Pd", "4e", 0, 0.2495, 0.25], ["Pd", "4e", 0, 0.4479, 0.25], ["Au", "4e", 0, 0.8534, 0.25], ["Sn", "4e", 0, 0.6439, 0.25]]}}, "values": {"formation_energy_eV_per_atom": -0.357, "energy_above_hull_meV_per_atom": 43, "cohesive_energy_eV_per_atom": 4.15, "band_gap_eV": 0.0, "states_at_fermi_level_per_eV_per_atom": 0.38, "unenhanced_sommerfeld_coefficient_mJ_per_K2_per_mol_of_atoms": 0.89, "density_g_per_cm3": 12.85, "volume_Å3_per_atom": 16.41, "magnetic_order": "none", "formation_energy_with_spin_orbit_eV_per_atom": -0.356, "band_gap_with_spin_orbit_eV": 0.0, "states_at_fermi_level_with_spin_orbit_per_eV_per_atom": 0.39, "dimensions_of_bonding": 3, "is_polar": false, "nearest_neighbours_Å": {"Pd–Sn": 2.75, "Pd–Au": 2.77}, "neighbours": {"Pd1": "2 Sn at 2.75 Å, 3 Au (2 at 2.78 and 1 at 2.95 Å) and 7 Pd at 2.83 to 2.96 Å [cuboctahedron]", "Pd2": "4 Au (2 at 2.83 and 2 at 2.84 Å), 4 Sn (2 at 2.86 and 2 at 2.87 Å) and 4 Pd (2 at 2.93, 1 at 2.95 and 1 at 2.96 Å) [cuboctahedron]", "Pd3": "3 Sn (2 at 2.75 and 1 at 2.91 Å), 2 Au at 2.77 Å and 7 Pd at 2.83 to 2.95 Å [cuboctahedron]", "Au": "9 Pd at 2.77 to 2.95 Å and 3 Sn (2 at 2.93 and 1 at 3.12 Å) [cuboctahedron]", "Sn": "9 Pd at 2.75 to 2.91 Å and 3 Au (2 at 2.93 and 1 at 3.12 Å) [cuboctahedron]"}, "lowest_mixture_of_other_formulas": [{"formula": "Pd3Sn", "space_group": "Pm-3m", "share_of_atoms": 0.8, "formation_energy_eV_per_atom": -0.5, "structure_is_from": "the Materials Project"}, {"formula": "Au", "share_of_atoms": 0.2}], "energy_above_that_mixture_meV_per_atom": 43}, "notes_on_the_results": {"notes": ["No lower state came from starting with parallel spins."]}, "run_times": {"relaxation_and_ground_state": ["The learned potential PET-MAD, first guess at the structure, which DFT may not use (10 atoms): 25 s on 4 vCPUs (AMD EPYC).", "r²SCAN single point, 2 runs (10 atoms): 14 s (60 k-points, spin-polarised) and 18 s (240 k-points, light settings) on 4 vCPUs (Intel Xeon).", "r²SCAN single point, 3 runs (10 atoms): from 9 s to 19 s (both of those: 240 k-points, spin-polarised, light settings) on 16 vCPUs, summing to 43 s.", "r²SCAN relaxation (10 atoms, 240 k-points, 6 steps): 19 s on 16 vCPUs (AMD EPYC).", "r²SCAN single point with band energies (10 atoms, 280 k-points, bands at 440 k-points): 23 s on 16 vCPUs (AMD EPYC).", "r²SCAN single point with density of states (10 atoms, 100 k-points, 800-point k-mesh for the density of states): 10 s on 16 vCPUs (AMD EPYC).", "r²SCAN+SOC single point with density of states (10 atoms, 100 k-points, 800-point k-mesh for the density of states): 72 s on 16 vCPUs (Intel Xeon).", "Together these used 48 vCPU-minutes."]}}